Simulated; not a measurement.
{"material": "amorphous Al₆₁Zr₂₅Ti₁₄ oxide", "nominal_atomic_percent": {"Al": 22.63, "O": 62.89, "Ti": 5.19, "Zr": 9.28}, "how_its_cells_were_made": "The learned potential PET-MAD-S 1.6 cooled 6 melts of about 97 atoms (starting temperature 3500 to 3800 K) at 76 to 84 K/ps, with its pressure corrected to DFT's, to 45% of their starting temperature, and then to 300 K in a few ps. VASP, in r²SCAN+rVV10 without spin, then relaxed each glass's atoms and volume at 0 K. Springs kept the hot anions from pairing. So fast a quench leaves more disorder than a real glass has, and the composition may really crystallise or unmix.", "cell": "Number 3 of 6. One cell's values scatter about the glass's.", "atoms_in_the_cell": {"Al": 22, "O": 61, "Ti": 5, "Zr": 9}, "structure": {"method": "A learned potential's quench, last relaxed in r²SCAN+rVV10 by our DFT code.", "cubic_cell_side_angstrom": 10.178, "positions_angstrom": {"Al": [[3.9, 5.29, 5.05], [8.55, 9.47, 4.32], [0.55, 3.58, 8.58], [5.07, 0.15, 7.34], [9.88, 7.9, 1.88], [7.72, 9.15, 8.54], [6.79, 4.6, 2.4], [8.49, 2.09, 3.86], [4.85, 5.54, 10.02], [5.72, 10.0, 4.34], [1.45, 5.57, 0.88], [9.78, 3.09, 1.37], [5.01, 4.24, 7.23], [8.7, 7.1, 6.27], [6.07, 7.4, 6.36], [7.17, 7.04, 0.61], [0.14, 2.44, 5.73], [7.48, 4.14, 5.42], [0.92, 5.46, 6.35], [0.73, 4.8, 3.47], [7.85, 4.35, 9.67], [0.39, 0.32, 2.68]], "O": [[9.54, 9.06, 8.47], [8.42, 8.73, 2.69], [3.32, 7.99, 2.34], [1.1, 3.98, 1.81], [0.79, 5.19, 9.45], [1.85, 8.12, 8.04], [0.68, 3.81, 6.73], [5.49, 4.13, 1.2], [6.55, 3.54, 6.81], [7.7, 5.86, 5.54], [6.89, 0.16, 7.54], [3.9, 6.82, 8.98], [5.09, 5.9, 6.52], [1.91, 0.95, 2.25], [3.64, 9.65, 0.21], [4.05, 2.31, 3.33], [2.6, 5.89, 6.45], [3.92, 10.12, 4.06], [9.81, 1.33, 7.37], [9.03, 7.13, 0.45], [2.53, 4.87, 3.82], [5.36, 0.93, 5.76], [8.93, 3.82, 8.41], [6.77, 5.74, 9.65], [3.99, 3.63, 5.88], [4.84, 8.53, 7.08], [6.31, 8.32, 4.81], [0.75, 8.78, 3.08], [10.1, 3.31, 4.05], [0.58, 6.3, 2.36], [9.95, 6.41, 7.29], [0.48, 6.05, 4.78], [1.56, 7.42, 0.4], [9.71, 0.68, 4.24], [9.0, 1.66, 2.11], [3.22, 5.41, 0.88], [4.87, 1.37, 8.7], [8.36, 4.18, 1.2], [5.18, 7.07, 0.9], [5.05, 5.09, 3.48], [7.04, 6.36, 2.3], [1.47, 0.23, 8.95], [9.96, 9.72, 1.02], [5.71, 9.33, 2.49], [8.15, 0.71, 9.61], [1.56, 1.39, 5.59], [3.53, 2.27, 0.64], [9.25, 8.62, 5.64], [4.66, 4.15, 8.92], [7.29, 0.6, 3.89], [7.07, 8.73, 0.0], [3.92, 7.06, 4.58], [2.2, 2.82, 8.5], [1.98, 8.59, 5.63], [5.88, 1.34, 1.26], [7.45, 7.68, 7.45], [0.14, 2.38, 10.02], [6.94, 2.88, 9.38], [7.34, 3.56, 3.72], [3.22, 0.47, 7.2], [8.48, 2.6, 5.7]], "Ti": [[3.34, 7.38, 7.32], [5.33, 2.54, 10.12], [3.42, 7.9, 0.47], [2.94, 1.38, 9.04], [9.98, 0.56, 9.68]], "Zr": [[7.42, 0.03, 1.45], [3.53, 1.68, 5.24], [3.61, 3.93, 2.28], [1.95, 7.49, 4.02], [7.84, 2.05, 7.69], [3.82, 0.51, 2.07], [0.22, 7.26, 9.06], [5.28, 7.33, 3.05], [1.13, 9.9, 6.89]]}}, "density": {"method": "The volume that VASP's r²SCAN+rVV10 gave after the learned potential's quench.", "known_error": "It was 4% from the measured density (root mean square) in 45 oxide glasses and dense films.", "g_per_cm3": 4.14}, "thermal_conductivity": {"method": "Calculated by the harmonic theory of Allen and Feldman, in r²SCAN+rVV10 without spin, by our plane-wave PAW DFT code. That relaxed the cell's atoms again at its volume, to 0.003 eV/Å, and found its force constants by perturbation theory, at 500 eV and Γ. They were interpolated to 4×4×4 wavevectors, with the long-ranged forces of the Born charges. A mode's diffusivity sums its couplings to the others by the heat flux, and we gave that sum's delta function a Gaussian's standard deviation of 1.4 meV, which is four spacings of the lower half of the modes. The modes have Bose–Einstein statistics, and the structure is frozen at every temperature. Anharmonicity, the long free paths of sound waves, any electrons' heat and a film's interfaces are left out.", "known_error": "It usually reads low, and it failed its check on films. For about 55 bulk oxide glasses at room temperature, it gave a median 0.8 of the measured value, and 0.65 to 1.1 for eight in ten. About a quarter of those were measured as diffusivities, which we multiplied by our own heat capacities. For 19 oxide and nitride films the median was 0.8 too, but that range was 0.5 to 1.6, and it predicted the changes between one laboratory's films no better than assuming none. In–Zn and In–Ga–Zn oxides read 0.45 to 0.75, and no oxide of Hf or Zr could be checked. Other temperatures are nearly unchecked, and the cold values can be much lower still, as Si₃N₄'s was at 100 K.", "at_300_k_w_per_m_k": 1.24, "along_x_y_and_z_at_300_k_w_per_m_k": [1.24, 1.27, 1.22], "by_temperature_w_per_m_k": {"100 K": 0.487, "150 K": 0.759, "200 K": 0.971, "250 K": 1.13, "300 K": 1.24, "400 K": 1.39, "500 K": 1.48, "600 K": 1.53}}, "dielectric_response": {"method": "Perturbation theory in r²SCAN+rVV10 by our DFT code, on a shifted 2×2×2 mesh, with the ions' part from the harmonic modes at Γ. One soft mode can dominate that part in a cell.", "known_error": "These weren't themselves checked against measurements. In 356 oxide cells both constants were a median 2% above those of a method in VASP, whose static constant erred by about 25% against measured oxides. That one was 1.6 to 1.8 times too high for five of nine films with much La or Zr, and only 0.4 to 0.6 of the four highest measured constants, those of Nb₂O₅, SrTa₂O₆, LaLuO₃ and a bismuth borate.", "electronic_dielectric_constant": 3.82, "static_dielectric_constant": 17.9, "mean_born_charges_e": {"Al": 3.0, "O": -2.18, "Ti": 4.57, "Zr": 4.94}}, "run_times": ["r²SCAN+rVV10 relaxation, perturbation theory with a field and Allen–Feldman sums in our DFT code (97 atoms): 451 s on 16 vCPUs (AMD EPYC)."]}